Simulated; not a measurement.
{"formula": "HoInSe2", "space_group": "R-3m", "property": "relaxed structure and formation energy", "method": {"name": "r²SCAN+rVV10", "program": "our DFT code"}, "notes": ["A learned potential took the relaxation's first steps, and DFT finished it. No distortion of lower symmetry was looked for, except any that an order of spins or orbitals brings, so the crystal may be unstable against one.", "The hull is built from a list of measured and predicted phases of these elements, in the same method. Most of those were relaxed by a learned potential and then loosely by DFT, which in a few left the potential's cell as it was.", "Our list of phases has no other structure of this formula, so none was compared.", "Ho is calculated as trivalent, with its 4f electrons held in the core, so their moment and levels are left out. Its PAW file is pslibrary's, regenerated with an added f projector that was set by agreement with VASP.", "Holding 4f in the core leaves false steps in formation energy from one lanthanide to the next. The energy above the hull mostly cancels these steps. A frozen 4f shell overstates the lanthanides' contraction. In our r²SCAN tests against measured cells, insulators' volumes were typically 2% too large with Pr or Nd and 1 to 2% too small with Dy to Tm, against 0.5% too large with Y, La or Lu."], "caution": "Some of these results are doubtful; see the notes after them.", "structure": {"cell": {"a": 4.073, "c": 23.051}, "sites": [["Ho", "3a", 0, 0, 0], ["In", "3b", 0, 0, 0.5], ["Se", "6c", 0, 0, 0.2639]], "relaxed_in": "r²SCAN+rVV10", "before_relaxation": {"source": "a calculated one from the Alexandria database", "space_group": "R-3m", "cell": {"a": 4.132, "c": 23.243}, "sites": [["Ho", "3a", 0, 0, 0], ["In", "3b", 0, 0, 0.5], ["Se", "6c", 0, 0, 0.2643]]}}, "values": {"formation_energy_eV_per_atom": -1.499, "energy_above_hull_meV_per_atom": 35, "band_gap_eV": 0.86, "gap_is_direct": false, "least_direct_gap_eV": 1.87, "density_g_per_cm3": 6.58, "volume_Å3_per_atom": 27.6, "magnetic_order_without_4f_moments": "none", "dimensions_of_bonding": 3, "is_polar": false, "nearest_neighbours_Å": {"Ho–Se": 2.84, "In–Se": 3.25}, "neighbours": {"Ho": "6 Se at 2.84 Å [HoSe₆ octahedron]", "In": "6 Se at 3.25 Å [InSe₆ octahedron, angles 78 to 102°]", "Se": "3 Ho at 2.84 Å and 3 In at 3.25 Å"}, "lowest_mixture_of_other_formulas": [{"formula": "Ho2Se3", "space_group": "Fddd", "share_of_atoms": 0.625, "formation_energy_eV_per_atom": -2.192, "structure_is_from": "the Materials Project"}, {"formula": "InSe", "space_group": "R3m", "share_of_atoms": 0.25, "formation_energy_eV_per_atom": -0.654, "structure_is_from": "the Materials Project"}, {"formula": "In", "share_of_atoms": 0.125}], "energy_above_that_mixture_meV_per_atom": 35}, "notes_on_the_results": {"notes": ["Through its 6 Se, Ho shares edges with 6 Ho and 6 In, and corners with 6 In. Through its 6 Se, In shares edges with 6 Ho and 6 In, and corners with 6 Ho.", "The formation energy is relative to hcp Ho (taken without spin, though weak 5d moments would lower that metal by about 20 meV per atom in r²SCAN with 4f frozen), fcc In and trigonal Se.", "The relaxed crystal is itself among the listed phases, one built by analogy with a form of TlHoSe₂.", "No moments survive from a start with parallel spins.", "The band gap is indirect, from the zone-boundary point k = (0, 0, 1.5) to a point near k = (0, 0.46, 1.11). The least direct gap lies at the zone-boundary point k = (0, 0, 1.5). Here k is in the reciprocal axes of the conventional cell.", "At its size, the gap in r²SCAN+rVV10 is typically 20 to 40% too narrow, by our tests, and can be under half the real one."], "on_the_method": {"known_error": "On compounds with a large volume per atom in our tests, it missed measured formation enthalpies by 0.06 eV per atom and volumes by 1.7% on average. Its competing phases and elements may have used any of our builds. Put on one zero, their energies agreed within 0.13 meV per atom in nine of ten, but about one magnetic run in fifty ended in another state."}}, "run_times": {"relaxation_and_ground_state": ["The learned potential PET-OMat, first guess at the structure, which DFT may not use (4 atoms): 8 s on 4 vCPUs (AMD EPYC).", "Our DFT code, r²SCAN+rVV10 single point (4 atoms, 100 k-points, spin-polarised): 7 s on 4 vCPUs (Intel Xeon).", "Our DFT code, r²SCAN+rVV10 relaxation, 2 runs (4 atoms): 24 s (392 k-points, 2 steps) and 26 s (100 k-points, 5 steps) on 4 vCPUs (Intel Xeon).", "Our DFT code, r²SCAN+rVV10 single point with band energies, 2 runs (4 atoms, 242 k-points): 12 s (bands at 47 k-points) and 20 s (bands at 150 k-points) on 4 vCPUs (Intel Xeon).", "Together these used 6.5 vCPU-minutes."]}}